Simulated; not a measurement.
{"formula": "SrCaCu10", "space_group": "Pmmm", "property": "plasma frequency and Fermi velocity", "method": {"name": "r²SCAN", "program": "The DFT code and BoltzTraP2 26.3.1", "known_error": "In our tests on 28 metals, its plasma frequencies missed the measured ones by 13% in the median and were mostly too high, most of all in the magnets Fe and FeSn, at 1.7 and 2.6 times the measured."}, "notes": ["BoltzTraP2 interpolated the bands from 3432 irreducible k-points. The sums over the Fermi surface are at 300 K, without spin–orbit coupling. The plasma frequency is Drude's, unscreened. All electrons are taken to have one mean free path λ, which isn't calculated. Correlations that make electrons heavier are left out."], "structure": {"cell": {"a": 4, "b": 5.127, "c": 8.888}, "sites": [["Sr", "1a", 0, 0, 0], ["Ca", "1g", 0, 0.5, 0.5], ["Cu", "1d", 0.5, 0, 0.5], ["Cu", "1f", 0.5, 0.5, 0], ["Cu", "2q", 0, 0, 0.3389], ["Cu", "2r", 0, 0.5, 0.1735], ["Cu", "4v", 0.5, 0.2531, 0.2557]], "relaxed_in": "r²SCAN", "starting_structure": "a calculated one from the Alexandria database"}, "values": {"plasma_frequency_eV": 5.67, "rms_fermi_velocity_1e5_m_per_s": 6.99, "resistivity_times_mean_free_path_1e-16_ohm_m2": 11.6, "lowest_plasma_frequency_eV": 4.7, "highest_plasma_frequency_eV": 7.15, "resistivity_times_mean_free_path_along_best_axis_1e-16_ohm_m2": 7.81, "resistivity_times_mean_free_path_along_worst_axis_1e-16_ohm_m2": 15.4}, "ground_state": {"method": "r²SCAN", "program": "dft", "energy_above_hull_meV_per_atom": 0, "magnetic_order": "none"}, "notes_on_the_results": {"notes": ["The plasma frequency is 7.15 eV along a, 4.83 along c and 4.70 along b, with a root mean square of 5.67. On their own k-mesh, these sums have 0.38 states per eV and atom at the Fermi level.", "The resistivity times λ is 7.81 × 10⁻¹⁶ Ω m² along a, 15.0 along c and 15.4 along b, with a harmonic mean of 11.6."]}, "run_times": {"this_property": ["r²SCAN single point with band energies, 14 runs (12 atoms, 252 k-points): from 13 s (bands at 80 k-points) to 28 s (bands at 320 k-points) on 16 vCPUs (AMD EPYC), summing to 5.4 min.", "BoltzTraP2, band interpolation and Boltzmann transport, 4 runs (12 atoms, 7 bands): from 8 s (504 irreducible k-points) to 17 s (1,320 irreducible k-points) on 4 vCPUs (AMD EPYC), summing to 44 s.", "BoltzTraP2, band interpolation and Boltzmann transport (12 atoms, 7 bands, 3,432 irreducible k-points): 63 s on 32 vCPUs (AMD EPYC).", "Together these used 2.0 vCPU-hours."]}}